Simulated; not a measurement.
{"formula": "La2AgGaSe5", "space_group": "Cmc2_1", "property": "orbital make-up of the electronic states", "method": {"name": "r²SCAN+rVV10, with Löwdin's projections of the states", "program": "our DFT code", "known_error": "In our tests on 61 crystals, our DFT code and VASP agreed within 0.05 eV on a centre and 1 point on a share nine times in ten, but another choice of orbitals often changes a share by 10 to 60% of itself, and typically moves a centre by 0.1 eV, or by 0.3 for an early metal's d and 0.7 for a metal's p."}, "notes": ["Our DFT code projects the states on free atoms' orbitals, made orthogonal by Löwdin's method, and our own script averages over energy, so counts and shares are approximate.", "A shell's centre is the mean energy of the middle 80% of its filled states, over all its element's atoms, and its marks are the means around their 10% and 90% points. Its count includes its share of the bonds, so a formally empty shell has one too.", "Energies are from the valence-band top, and states are counted down to −12 eV, or −17 for La 5d, Ga 4s, Ga 4p and Se 4p. A shell may have gaps between its marks, so its centre is a mean and needn't be a level. Weight in a distant band can pull a mark far out, and the centre too.", "The shares of the highest filled and the lowest empty state are means over any states that are degenerate with them. Those within 0.3 eV can differ, since a flatter band nearby can outweigh that state.", "The rest of the states lies in shells that aren't named, such as most elements' outer s, or in no orbital, as between the atoms. Most metals' empty p shells aren't projected on, so their neighbours' counts and shares take in part of that weight.", "The d shell of La is wide enough to take in part of the neighbours' states, so its weight in the filled states can be too high.", "The f shell of La is empty in the free atom, so its count is mixed in from other states, and its weight in the filled states depends much on the projection.", "r²SCAN puts the empty f levels of La too low, so their share of the lowest empty states can be too high.", "These states are calculated without spin–orbit coupling, which would split Se 4p.", "The remaining notes are on the crystal's structure and ground state.", "r²SCAN+rVV10 puts Cu's and Ag's filled d levels too high, so such a compound's gap is typically 0.6 to 1.1 eV too narrow, and can close."], "structure": {"cell": {"a": 4.09, "b": 18.306, "c": 11.898}, "sites": [["Ag", "4a", 0, 0.2245, 0], ["La", "4a", 0, 0.1214, 0.3393], ["La", "4a", 0, 0.1277, 0.7219], ["Ga", "4a", 0, 0.4315, 0.5717], ["Se", "4a", 0, 0.0409, 0.9642], ["Se", "4a", 0, 0.2909, 0.348], ["Se", "4a", 0, 0.3157, 0.6658], ["Se", "4a", 0, 0.3671, 0.0267], ["Se", "4a", 0, 0.4979, 0.748]], "relaxed_in": "r²SCAN+rVV10", "starting_structure": "a calculated one from the Alexandria database"}, "values": {"filled_shells": {"Ag 4d": {"electrons_per_atom": 9.9, "centre_eV": -3.07, "lower_mark_eV": -3.9, "upper_mark_eV": -1.1}, "La 5d": {"electrons_per_atom": 1.8, "centre_eV": null, "lower_mark_eV": null, "upper_mark_eV": -0.8}, "La 4f": {"electrons_per_atom": 0.2, "centre_eV": -1.42, "lower_mark_eV": -3.3, "upper_mark_eV": -0.2}, "Ga 4s": {"electrons_per_atom": 1.0, "centre_eV": -7.26, "lower_mark_eV": -13.3, "upper_mark_eV": -4.0}, "Ga 4p": {"electrons_per_atom": 1.8, "centre_eV": null, "lower_mark_eV": null, "upper_mark_eV": -1.7}, "Se 4p": {"electrons_per_atom": 4.6, "centre_eV": -2.39, "lower_mark_eV": -4.6, "upper_mark_eV": -0.5}}, "shares_within_0.3_eV_of_the_valence_band_top_percent": {"Se 4p": 67, "Ag 4d": 17, "La 5d": 7, "La 4f": 3, "Ga 4p": 1, "the rest": 4}, "shares_within_0.3_eV_of_the_conduction_band_bottom_percent": {"Ga 4s": 27, "La 5d": 25, "Se 4p": 20, "Ga 4p": 11, "La 4f": 3, "Ag 4d": 1, "the rest": 12}, "shares_of_the_highest_filled_state_percent": {"Se 4p": 71, "Ag 4d": 15, "La 4f": 4, "La 5d": 4, "Ga 4p": 2, "Ga 4s": 1, "the rest": 4}, "shares_of_the_lowest_empty_state_percent": {"Ga 4s": 35, "Se 4p": 23, "Ga 4p": 13, "La 5d": 11, "La 4f": 1, "the rest": 16}}, "ground_state": {"method": "r²SCAN+rVV10", "program": "our DFT code", "energy_above_hull_meV_per_atom": 25, "magnetic_order": "none"}, "notes_on_the_results": {"notes": ["Part of La 5d lies far down, among the s bands, which pull its lower mark down to −11.3 eV, and can pull its centre too, which comes out at −3.28 eV, so neither is given as a value.", "Part of Ga 4p lies far down, among the s bands, which pull its lower mark down to −13.0 eV, and can pull its centre too, which comes out at −5.87 eV, so neither is given as a value."]}, "run_times": {"this_property": ["Our DFT code, r²SCAN+rVV10 single point with density of states (18 atoms, 147 k-points, 980-point k-mesh for the density of states): 2.9 min on 16 vCPUs (AMD EPYC)."]}}